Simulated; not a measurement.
{"formula": "Sr2Ge2Se5", "space_group": "P2_1/c", "property": "point defect", "of": {"defect": "Sr vacancy", "site": ["Sr", "4e", 0.0142, 0.1625, 0.4685]}, "method": {"name": "HSE06 supercell at one k-point, with the atoms held where r²SCAN+rVV10 left them after a search in PBEsol, and corrected for its size", "program": "VASP 6.6.1, with our DFT code for the band gap and the permittivities, and pydefect 0.10.1 for the correction"}, "notes": ["Charges from +2 to −2 were calculated, in a supercell of 72 atoms whose images lie 12.1 Å apart. There, at one mean-value k-point, away from Γ, VASP relaxed 15 defect structures with PBEsol, and then, with r²SCAN+rVV10, the best at each charge that the defect held. A relaxation stops, often at its first step in the second functional, once it is predicted to gain under 4 meV more in the first or 8 meV in the second, and that gain is counted. One that runs out of steps may have up to 50 meV left. The size correction (after Kumagai and Oba) uses a static permittivity of 11.5 to 15.6 by axis. Of two sites it is on the one that is lowest at a charge of 0, by 0.08 eV in PBEsol. Its other charges were started only there, and on another site its levels may differ.", "Only the nearest neighbours are listed, so longer bonds may be left out.", "The remaining notes are on the crystal's structure and ground state.", "The gap in r²SCAN+rVV10 is typically 20 to 30% too narrow, by our tests."], "caution": "Some of these results are doubtful; see the notes after them.", "values": {"host_band_gap_eV": 2.15, "stable_charges": null, "transition_levels": [{"charges": "+1/0", "above_valence_band_eV": null, "below_conduction_band_eV": null}, {"charges": "0/-2", "above_valence_band_eV": null, "below_conduction_band_eV": null}]}, "structure": {"cell": {"a": 8.451, "b": 12.29, "c": 12.094, "beta": 130.58}, "sites": [["Sr", "4e", 0.0142, 0.1625, 0.4685], ["Sr", "4e", 0.4597, 0.6971, 0.5211], ["Ge", "4e", 0.1589, 0.0507, 0.1638], ["Ge", "4e", 0.4861, 0.0195, 0.6879], ["Se", "4e", 0.0656, 0.2056, 0.2214], ["Se", "4e", 0.0996, 0.0887, 0.9406], ["Se", "4e", 0.253, 0.5575, 0.9575], ["Se", "4e", 0.3224, 0.5079, 0.286], ["Se", "4e", 0.4776, 0.7125, 0.7928]], "relaxed_in": "r²SCAN+rVV10", "starting_structure": "a calculated one from the Materials Project"}, "ground_state": {"method": "r²SCAN+rVV10", "program": "our DFT code", "energy_above_hull_meV_per_atom": 0, "magnetic_order": "none"}, "notes_on_the_results": {"notes": ["VASP then ran HSE06 on four of the defect's structures and on the perfect cell, with the atoms held. Those are the states that were stable in r²SCAN or might become so, and the hybrid hasn't tested any other charge. The valence-band top is the perfect cell's highest level, moved by r²SCAN's step from its k-point to the true top, and the gap of 2.1 eV is HSE06's by our DFT code.", "As the Fermi level rises through the gap, the defect's charge seems to go from +1 to 0, then −2. (+1/0) isn't settled, and came out 0.22 eV above the valence-band top and 1.93 eV below the conduction-band bottom. (0/−2) isn't settled: at a charge of −1, its hole might trap itself in so polar a crystal, and no distortion that would trap it was calculated. Whatever that state's energy, the charges 0 and −2 cross 0.51 eV above the valence-band top and 1.64 eV below the conduction-band bottom. The charge of 0 may not be stable at all, since the state at a charge of −1 may lie lower.", "Counting from the valence-band top, the study from r²SCAN+rVV10's energies, in the same gap, has (0/−2) unsettled at 0.45 eV.", "At a charge of 0, one Se atom nearby moves 1.2 Å, and then has 1 Se at 2.49 Å and 1 Ge at 2.52 Å. At a charge of +1, with one unpaired electron and 56% of the atoms' spin on one Se, one Se atom nearby moves 1.3 Å towards the site, and then has 1 Ge at 2.49 Å and 1 Se at 2.49 Å. At a charge of −2, its 9 nearest Se (at first 3.13 to 3.59 Å away) move by up to 0.1 Å outwards and 0.2 Å inwards, and its nearest Ge (at first 3.50 Å away) moves about 0.1 Å inwards.", "The study in r²SCAN has these doubts, which the hybrid hasn't tested. Two or more of the vacancy's holes can bond the anions around it in many ways, and the search began from few of those. In our tests on cations' vacancies a wider one lowered some states by over 1 eV, and changed the stable charges of 25 of 38, mostly by adding a positive one low in the gap. So at the charges that hold that many holes the energy may be too high, and a stable charge or a level may be missing or wrong."], "on_the_method": {"known_error": "This sort of defect wasn't checked systematically, but donors' levels deeper than 0.1 eV were 0.3 eV from measured ones on average, and anion vacancies' 0.5 eV."}}, "run_times": {"this_property": ["Our DFT code, r²SCAN single point (36 atoms, 12 k-points): 48 s on 4 vCPUs (AMD EPYC).", "Our DFT code, r²SCAN single point (36 atoms, 54 k-points): 38 s on 16 vCPUs (AMD EPYC).", "Our DFT code, r²SCAN single point with band energies, 3 runs (36 atoms, 12 k-points): from 33 s (bands at 29 k-points) to 57 s (bands at 54 k-points) on 16 vCPUs (AMD EPYC), summing to 2.0 min.", "Our DFT code, HSE06 single point with band energies (36 atoms, 8 k-points, bands at 2 k-points): 6.0 min on 32 vCPUs (AMD EPYC).", "Our DFT code, r²SCAN single point with band energies (36 atoms, 24 k-points, bands at 4 k-points): 19 s on 16 vCPUs (AMD EPYC).", "Our DFT code, r²SCAN DFPT Γ-point phonons, permittivity and Born charges with their ground state (36 atoms, 24 k-points, further k-points of its own for the field's response): 7.3 min on 16 vCPUs (AMD EPYC).", "pydefect, finite-size charge corrections, 18 runs: 2 to 3 s each on 4 vCPUs (AMD EPYC), summing to 48 s.", "Its runs, timed or not, include those on the perfect crystal, and the semilocal search for the defect's structures."]}}